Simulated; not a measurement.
{"formula": "Pt3Bi2S2", "space_group": "I2_13", "property": "plasma frequency and Fermi velocity", "method": {"name": "r²SCAN", "program": "The DFT code and BoltzTraP2 26.3.1", "known_error": "In our tests on 28 metals, its plasma frequencies missed the measured ones by 13% in the median and were mostly too high, most of all in the magnets Fe and FeSn, at 1.7 and 2.6 times the measured."}, "notes": ["BoltzTraP2 interpolated the bands from 119 irreducible k-points. The sums over the Fermi surface are at 300 K, without spin–orbit coupling. The plasma frequency is Drude's, unscreened. All electrons are taken to have one mean free path λ, which isn't calculated. Correlations that make electrons heavier are left out."], "caution": "The crystal's structure or ground state is in some doubt; see the notes after the results.", "values": {"plasma_frequency_eV": 3.02, "rms_fermi_velocity_1e5_m_per_s": 6.2, "resistivity_times_mean_free_path_1e-16_ohm_m2": 36.0}, "structure": {"cell": {"a": 8.495}, "sites": [["Pt", "12b", 0.2916, 0, 0.25], ["Bi", "8a", 0.0087, 0.0087, 0.0087], ["S", "8a", 0.273, 0.273, 0.273]], "relaxed_in": "r²SCAN", "starting_structure": "a measured one from the Crystallography Open Database"}, "ground_state": {"method": "r²SCAN", "program": "dft", "energy_above_hull_meV_per_atom": 51, "magnetic_order": "none"}, "notes_on_the_results": {"notes": ["On their own k-mesh, these sums have 0.20 states per eV and atom at the Fermi level.", "The remaining notes are on the crystal's structure and ground state.", "Learned potentials relaxed some other structures of this formula and put them higher, and DFT didn't calculate them, so one may still be lower.", "Spin–orbit coupling takes the ground state's density of states at the Fermi level from 0.19 to 0.25 per eV per atom."]}, "run_times": {"this_property": ["r²SCAN single point with band energies (14 atoms, 6×6×6 k-mesh, bands at 23 k-points): 20 s on 4 vCPUs (AMD EPYC).", "r²SCAN single point with band energies, 4 runs (14 atoms, 6×6×6 k-mesh): from 16 s (bands at 45 k-points) to 41 s (bands at 320 k-points) on 16 vCPUs (AMD EPYC), summing to 2.0 min.", "BoltzTraP2, band interpolation and Boltzmann transport, 3 runs (14 atoms, 3 bands): from 4 s (23 irreducible k-points) to 5 s (45 irreducible k-points) on 4 vCPUs (AMD EPYC), summing to 13 s.", "Together these used 35 vCPU-minutes."]}}